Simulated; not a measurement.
{"formula": "NaTi2(AsO4)3", "space_group": "R-3c", "property": "spin–orbit splittings at the band edges", "method": {"name": "r²SCAN with spin–orbit coupling", "program": "dft", "known_error": "In our tests on 11 semiconductors with no atom heavier than tellurium, r²SCAN's split-off energies were typically 5% under the measured ones (in Carrier and Wei, arXiv:cond-mat/0403409), while its gaps are usually too narrow, and its spin splittings have had only one test against measurement (Sakano et al., arXiv:1205.3005)."}, "notes": ["The bands, and so the gap, were made self-consistent with spin–orbit coupling, with no atom moved.", "The crystal has an inversion, which with time reversal keeps every level twofold, so no band's spins are split.", "The remaining notes are on the crystal's structure and ground state.", "In a wide-gap oxide of Ti, V, Nb, Ta, Mo or W, the gap in r²SCAN is typically 0 to 15% below the measured edge of absorption, by our tests."], "values": {"r²SCAN_gap_without_the_coupling_eV": 3.0, "r²SCAN_gap_with_the_coupling_eV": 3.0, "valence_top_at": "Γ", "conduction_bottom_at": "Γ", "valence_spin_splitting_meV": 0, "valence_spin_splitting_coefficient_α_eV_Å": 0, "conduction_spin_splitting_meV": 0, "conduction_spin_splitting_coefficient_α_eV_Å": 0}, "structure": {"cell": {"a": 8.889, "c": 22.172}, "sites": [["Na", "6b", 0, 0, 0], ["Ti", "12c", 0, 0, 0.1422], ["As", "18e", 0.2872, 0, 0.25], ["O", "36f", 0.0191, 0.1899, 0.1879], ["O", "36f", 0.0274, 0.1826, 0.9156]], "relaxed_in": "r²SCAN", "starting_structure": "a calculated one from the Materials Project"}, "ground_state": {"method": "r²SCAN", "program": "dft", "energy_above_hull_meV_per_atom": 0, "magnetic_order": "none"}, "notes_on_the_results": {"notes": ["Without the coupling, neither edge is a threefold level that lies clear of the other bands, so no split-off energy is given."]}, "run_times": {"this_property": ["r²SCAN+SOC single point with band energies (36 atoms, 25 k-points, with a search for the band edges over many further k-points): 35 s on 16 vCPUs (AMD EPYC)."]}}